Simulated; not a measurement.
{"formula": "LiBH4", "space_group": "P6_3mc", "property": "effective masses", "method": {"name": "r²SCAN without spin–orbit coupling or phonons, as the bare bands' conductivity masses, averaged over each edge's carriers at 300 K", "program": "The DFT code and BoltzTraP2 26.3.1", "known_error": "In our tests against HSE06 with spin–orbit coupling, r²SCAN's mean masses were 8% off for the electrons of 12 semiconductors and 13% off for the holes of nine, which were mostly too light."}, "notes": ["A carrier's mass is the harmonic mean over directions.", "The distance to the next band is the least at one k-point, among the states within 0.1 eV of the edge.", "Coordinates of k are in the reciprocal axes of the conventional cell.", "The remaining notes are on the crystal's structure and ground state.", "A real form can lie above another if it is made at high pressure or temperature. DFT can also misrank two forms, as r²SCAN puts rutile above anatase, and hcp Co above bcc.", "The gap in r²SCAN is typically 20 to 30% too narrow, by our tests."], "caution": "The crystal's structure or ground state is in some doubt; see the notes after the results.", "values": {"electron_mass_mₑ": 1.1, "electron_masses_by_direction_mₑ": {"in the ab plane": 0.88, "along c": 2.2}, "electron_density_of_states_mass_mₑ": 3.8, "effective_density_of_conduction_states_at_300_K_per_cm3": 1.9e+20, "conduction_bottom_at": "near k = (0.5, 0, 0.22)", "distance_to_the_next_conduction_band_eV": 0.26, "hole_mass_mₑ": 2.3, "hole_masses_by_direction_mₑ": {"in the ab plane": 1.6, "along c": 28}, "hole_density_of_states_mass_mₑ": 9.3, "effective_density_of_valence_states_at_300_K_per_cm3": 7.2e+20, "valence_top_at": "near k = (0.03, 0, 0)", "distance_to_the_next_valence_band_eV": 0.0}, "structure": {"cell": {"a": 4.186, "c": 7.231}, "sites": [["Li", "2b", "1/3", "2/3", 0], ["B", "2b", "1/3", "2/3", 0.4281], ["H", "2b", "1/3", "2/3", 0.2606], ["H", "6c", 0.1757, 0.8243, 0.4852]], "relaxed_in": "r²SCAN", "starting_structure": "a calculated one from the Materials Project"}, "ground_state": {"method": "r²SCAN", "program": "dft", "energy_above_hull_meV_per_atom": 35, "magnetic_order": "none"}, "notes_on_the_results": {"notes": ["The remaining notes are on the crystal's structure and ground state.", "The crystal lies 35 meV per atom above another structure of this formula, one from the Materials Project in space group Pnma."]}, "run_times": {"this_property": ["r²SCAN single point with band energies, 3 runs (12 atoms, 144 k-points): from 5 s (bands at 2 k-points) to 10 s (bands at 98 k-points) on 4 vCPUs (AMD EPYC), summing to 21 s.", "r²SCAN single point with band energies, 4 runs (12 atoms, 144 k-points): from 5 s to 7 s (both of those: bands at 320 k-points) on 16 vCPUs (AMD EPYC), summing to 25 s.", "BoltzTraP2, band interpolation and Boltzmann transport (12 atoms, 7 bands, 597 irreducible k-points): 50 s on 4 vCPUs (AMD EPYC).", "Together these used 11 vCPU-minutes."]}}